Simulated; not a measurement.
{"material": "monolayer MoSe₂ on Ni(111)", "family": "contacts to monolayer semiconductors", "design": {"channel": "MoSe2", "contact": "Ni", "face": null}, "system": "monolayer MoSe₂ on Ni(111)", "channel": "MoSe₂", "contact": "Ni", "contact_structure": "fcc", "contact_face": "(111)", "method": "One unstrained sheet on a slab of the contact, relaxed in r²SCAN+rVV10 by our DFT code, with 0.1 eV of Gaussian smearing, from a structure that the learned potential PET-MAD had chosen and relaxed. The free sheet's HSE06 band edges, with spin–orbit shifts from r²SCAN in VASP, are placed by the electrostatic potential at the sheet's innermost atoms. The values are the cells' weighted mean.", "check_against_measurements": {"summary": "Against published spectra of 18 monolayers on clean conductors (such as those of Bruix et al.), hole barriers were 0.20 eV off (root mean square, and 0.64 at worst), and the change from one channel to another 0.13 eV off, while three monolayer transistors' electron barriers (Xing et al. and Liu et al.) were 0.16 to 0.63 eV under the calculated ones. The change from one contact to another is much less sure: in those spectra it was 0.23 eV off, no better than predicting no change (0.20), and in devices, mostly of thicker flakes that were calculated as one sheet, it was 0.34 eV off against 0.42, a gain that rests on one laboratory's series, with only 5 of 14 large calculated changes measured at half their size or more. One more measured contact gave no result, as its relaxation didn't settle. A later comparison, with one spectrum each of MoSSe, WSSe, PtTe₂, phosphorene, arsenene and PbI₂ (such as that of Sakano et al.), was worse: their hole barriers were 0.38 eV off (0.73 for phosphorene), and a change of channel 0.41 eV, against 0.73 for predicting none. Beyond those, only the dichalcogenides of Mo and W, PtSe₂, InSe and GaSe were compared. The other properties, the metallic compounds and most of the other contacts weren't.", "properties": {"electron barrier": {"bar": "missed, with an error of 0.23 eV in a change of contact in spectra, against 0.20 for predicting no change, though it met the bar in devices and, over all the spectra, for a change of channel", "least_change_taken_as_resolved": "0.45 eV"}, "hole barrier": {"bar": "missed, with an error of 0.23 eV in a change of contact in spectra, against 0.20 for predicting no change, though it met the bar in devices and, over all the spectra, for a change of channel", "least_change_taken_as_resolved": "0.45 eV"}}, "failed": {"a barrier's change between two contacts, against spectra": "an error in a change of 0.23 eV, against a bar of 0.40 and 0.20 for predicting no change, though it beat that against devices"}}, "limits": "This is an ideal, clean and static contact to an undoped sheet, unlike a metal that is evaporated straight onto one. The free sheet's edges are moved rigidly, which leaves out the contact's screening of the gap and the mixing of their states. Barriers read from transistors can be far lower. Only pure Fe, Co and Ni have spin, and no charge density wave is looked for. The sheet can shift one thin slab's work function by up to about 0.3 eV.", "caution": "Some of these results are doubtful; see the notes after them.", "definitions": "The electron barrier is the sheet's conduction edge less the Fermi level, and the hole barrier the Fermi level less its valence edge. The spacing is between the two facing planes of atoms. The work of separation parts the two without letting either relax.", "free_sheet": {"structure": "2H", "lattice_A": [3.304, 3.304], "ionisation_energy_eV": 5.622, "electron_affinity_eV": 3.817}, "values": {"electron_barrier_eV": 0.796, "hole_barrier_eV": 1.009, "work_function_of_slab_underside_eV": 5.03, "vacuum_level_change_on_adding_sheet_eV": -0.467, "rigid_work_of_separation_J_per_m2": 1.212, "spacing_between_outer_planes_A": 2.289}, "cells": [{"contact_thickness": "5 planes", "contact_strains": [-0.0109, -0.0109], "area_A2": 66.16, "weight": 0.5, "values": {"electron_barrier_eV": 0.79, "hole_barrier_eV": 1.015, "work_function_of_slab_underside_eV": 5.026, "vacuum_level_change_on_adding_sheet_eV": -0.466, "rigid_work_of_separation_J_per_m2": 1.201, "spacing_between_outer_planes_A": 2.293}, "largest_force_eV_per_A": 0.02, "structure_from_learned_potential": {"cell_A": [[-1.652, 8.583, 0.0], [-6.607, -5.722, 0.0], [0.0, 0.0, 27.541]], "symbols": ["Mo", "Se", "Se", "Mo", "Se", "Se", "Mo", "Se", "Se", "Mo", "Se", "Se", "Mo", "Se", "Se", "Mo", "Se", "Se", "Mo", "Se", "Se", "Ni", "Ni", "Ni", "Ni", "Ni", "Ni", "Ni", "Ni", "Ni", "Ni", "Ni", "Ni", "Ni", "Ni", "Ni", "Ni", "Ni", "Ni", "Ni", "Ni", "Ni", "Ni", "Ni", "Ni", "Ni", "Ni", "Ni", "Ni", "Ni", "Ni", "Ni", "Ni", "Ni", "Ni", "Ni", "Ni", "Ni", "Ni", "Ni", "Ni", "Ni", "Ni", "Ni", "Ni", "Ni", "Ni", "Ni", "Ni", "Ni", "Ni", "Ni", "Ni", "Ni", "Ni", "Ni", "Ni", "Ni", "Ni", "Ni", "Ni", "Ni", "Ni", "Ni", "Ni", "Ni"], "positions_A": [[-8.54, 0.541, 18.871], [-8.554, 2.447, 20.541], [-8.523, 2.473, 17.256], [-10.202, 3.412, 18.875], [-10.19, 5.322, 20.524], [-10.184, 5.311, 17.18], [-6.884, 3.414, 18.921], [-6.884, 5.34, 20.541], [-6.889, 5.303, 17.256], [-8.545, 6.283, 18.877], [-8.537, 8.188, 20.52], [-8.529, 8.187, 17.156], [-3.575, 3.421, 18.87], [-3.584, 5.319, 20.519], [-3.591, 5.328, 17.151], [-5.228, 6.286, 18.868], [-5.238, 8.181, 20.524], [-5.232, 8.182, 17.127], [-6.881, 9.127, 18.861], [-6.866, 11.031, 20.535], [-6.901, 11.054, 17.235], [-0.004, -0.019, 15.013], [-1.034, 2.197, 15.008], [-2.423, 0.201, 14.987], [-3.822, -1.746, 14.983], [-5.218, -3.724, 15.011], [-2.034, 4.4, 14.965], [-3.42, 2.42, 14.992], [-4.811, 0.442, 14.974], [-6.234, -1.527, 15.003], [-3.05, 6.588, 15.002], [-4.438, 4.637, 15.004], [-5.821, 2.643, 15.008], [-7.229, 0.648, 15.005], [-7.116, 2.054, 12.996], [-6.48, -4.328, 12.996], [-1.271, -0.587, 12.996], [-4.32, 6.016, 12.996], [-5.718, 4.035, 12.996], [-0.889, 3.595, 12.996], [-2.287, 1.614, 12.996], [-3.685, -0.367, 12.996], [-5.083, -2.348, 12.996], [-1.906, 5.796, 12.996], [-3.304, 3.815, 12.996], [-4.701, 1.834, 12.996], [-6.099, -0.147, 12.996], [-5.972, 1.247, 10.986], [-6.988, 3.448, 10.986], [-1.779, 7.189, 10.986], [-3.177, 5.209, 10.986], [-4.574, 3.228, 10.986], [-6.353, -2.934, 10.986], [-1.144, 0.807, 10.986], [-2.541, -1.174, 10.986], [-3.939, -3.154, 10.986], [-7.37, -0.734, 10.986], [-2.16, 3.008, 10.986], [-3.558, 1.027, 10.986], [-4.956, -0.954, 10.986], [-4.828, 0.44, 8.987], [-5.845, 2.641, 8.987], [-7.243, 0.66, 8.987], [-2.033, 4.402, 8.987], [-3.431, 2.421, 8.987], [-5.21, -3.741, 8.987], [0.0, 0.0, 8.987], [-3.05, 6.602, 8.987], [-4.447, 4.622, 8.987], [-6.226, -1.541, 8.987], [-1.016, 2.201, 8.987], [-2.414, 0.22, 8.987], [-3.812, -1.761, 8.987], [-3.685, -0.367, 7.0], [-4.701, 1.834, 7.0], [-6.099, -0.147, 7.0], [-0.889, 3.595, 7.0], [-2.287, 1.614, 7.0], [-5.718, 4.035, 7.0], [-7.116, 2.054, 7.0], [-1.906, 5.796, 7.0], [-3.304, 3.815, 7.0], [-5.083, -2.348, 7.0], [-6.48, -4.328, 7.0], [-1.271, -0.587, 7.0], [-4.32, 6.016, 7.0]]}, "structure_after_dft": {"cell_A": [[-1.652, 8.583, 0.0], [-6.607, -5.722, 0.0], [0.0, 0.0, 27.541]], "symbols": ["Mo", "Se", "Se", "Mo", "Se", "Se", "Mo", "Se", "Se", "Mo", "Se", "Se", "Mo", "Se", "Se", "Mo", "Se", "Se", "Mo", "Se", "Se", "Ni", "Ni", "Ni", "Ni", "Ni", "Ni", "Ni", "Ni", "Ni", "Ni", "Ni", "Ni", "Ni", "Ni", "Ni", "Ni", "Ni", "Ni", "Ni", "Ni", "Ni", "Ni", "Ni", "Ni", "Ni", "Ni", "Ni", "Ni", "Ni", "Ni", "Ni", "Ni", "Ni", "Ni", "Ni", "Ni", "Ni", "Ni", "Ni", "Ni", "Ni", "Ni", "Ni", "Ni", "Ni", "Ni", "Ni", "Ni", "Ni", "Ni", "Ni", "Ni", "Ni", "Ni", "Ni", "Ni", "Ni", "Ni", "Ni", "Ni", "Ni", "Ni", "Ni", "Ni", "Ni"], "positions_A": [[-8.534, 0.539, 18.96], [-8.548, 2.441, 20.639], [-8.506, 2.482, 17.336], [-10.184, 3.416, 18.969], [-10.178, 5.324, 20.618], [-10.155, 5.311, 17.266], [-6.876, 3.411, 19.023], [-6.873, 5.344, 20.638], [-6.878, 5.287, 17.337], [-8.533, 6.285, 18.971], [-8.529, 8.193, 20.613], [-8.529, 8.19, 17.239], [-3.561, 3.418, 18.956], [-3.574, 5.313, 20.611], [-3.586, 5.315, 17.23], [-5.213, 6.273, 18.958], [-5.229, 8.178, 20.61], [-5.215, 8.179, 17.238], [-6.877, 9.127, 18.949], [-6.849, 11.028, 20.628], [-6.91, 11.058, 17.318], [-0.008, -0.022, 15.036], [-1.042, 2.197, 15.007], [-2.43, 0.201, 14.979], [-3.826, -1.742, 14.968], [-5.221, -3.719, 15.038], [-2.036, 4.402, 14.937], [-3.421, 2.42, 14.959], [-4.815, 0.443, 14.948], [-6.24, -1.524, 14.979], [-3.055, 6.588, 14.967], [-4.44, 4.641, 14.99], [-5.816, 2.643, 15.032], [-7.228, 0.648, 14.994], [-7.116, 2.054, 12.982], [-6.48, -4.328, 12.982], [-1.271, -0.587, 12.982], [-4.32, 6.016, 12.982], [-5.718, 4.035, 12.982], [-0.889, 3.595, 12.982], [-2.287, 1.614, 12.982], [-3.685, -0.367, 12.982], [-5.083, -2.348, 12.982], [-1.906, 5.796, 12.982], [-3.304, 3.815, 12.982], [-4.701, 1.834, 12.982], [-6.099, -0.147, 12.982], [-5.972, 1.247, 10.969], [-6.988, 3.448, 10.969], [-1.779, 7.189, 10.969], [-3.177, 5.209, 10.969], [-4.574, 3.228, 10.969], [-6.353, -2.934, 10.969], [-1.144, 0.807, 10.969], [-2.541, -1.174, 10.969], [-3.939, -3.154, 10.969], [-7.37, -0.734, 10.969], [-2.16, 3.008, 10.969], [-3.558, 1.027, 10.969], [-4.956, -0.954, 10.969], [-4.828, 0.44, 8.956], [-5.845, 2.641, 8.956], [-7.243, 0.66, 8.956], [-2.033, 4.402, 8.956], [-3.431, 2.421, 8.956], [-5.21, -3.741, 8.956], [0.0, 0.0, 8.956], [-3.05, 6.602, 8.956], [-4.447, 4.622, 8.956], [-6.226, -1.541, 8.956], [-1.016, 2.201, 8.956], [-2.414, 0.22, 8.956], [-3.812, -1.761, 8.956], [-3.685, -0.367, 6.961], [-4.701, 1.834, 6.961], [-6.099, -0.147, 6.961], [-0.889, 3.595, 6.961], [-2.287, 1.614, 6.961], [-5.718, 4.035, 6.961], [-7.116, 2.054, 6.961], [-1.906, 5.796, 6.961], [-3.304, 3.815, 6.961], [-5.083, -2.348, 6.961], [-6.48, -4.328, 6.961], [-1.271, -0.587, 6.961], [-4.32, 6.016, 6.961]]}}, {"contact_thickness": "6 planes", "contact_strains": [-0.0109, -0.0109], "area_A2": 66.16, "weight": 0.5, "values": {"electron_barrier_eV": 0.802, "hole_barrier_eV": 1.003, "work_function_of_slab_underside_eV": 5.034, "vacuum_level_change_on_adding_sheet_eV": -0.468, "rigid_work_of_separation_J_per_m2": 1.224, "spacing_between_outer_planes_A": 2.284}, "largest_force_eV_per_A": 0.016, "structure_from_learned_potential": {"cell_A": [[-1.652, 8.583, 0.0], [-6.607, -5.722, 0.0], [0.0, 0.0, 29.55]], "symbols": ["Mo", "Se", "Se", "Mo", "Se", "Se", "Mo", "Se", "Se", "Mo", "Se", "Se", "Mo", "Se", "Se", "Mo", "Se", "Se", "Mo", "Se", "Se", "Ni", "Ni", "Ni", "Ni", "Ni", "Ni", "Ni", "Ni", "Ni", "Ni", "Ni", "Ni", "Ni", "Ni", "Ni", "Ni", "Ni", "Ni", "Ni", "Ni", "Ni", "Ni", "Ni", "Ni", "Ni", "Ni", "Ni", "Ni", "Ni", "Ni", "Ni", "Ni", "Ni", "Ni", "Ni", "Ni", "Ni", "Ni", "Ni", "Ni", "Ni", "Ni", "Ni", "Ni", "Ni", "Ni", "Ni", "Ni", "Ni", "Ni", "Ni", "Ni", "Ni", "Ni", "Ni", "Ni", "Ni", "Ni", "Ni", "Ni", "Ni", "Ni", "Ni", "Ni", "Ni", "Ni", "Ni", "Ni", "Ni", "Ni", "Ni", "Ni", "Ni", "Ni", "Ni", "Ni", "Ni", "Ni"], "positions_A": [[-8.538, 0.546, 20.88], [-8.552, 2.451, 22.55], [-8.522, 2.477, 19.265], [-10.2, 3.416, 20.884], [-10.188, 5.326, 22.533], [-10.182, 5.315, 19.188], [-6.883, 3.418, 20.929], [-6.883, 5.344, 22.55], [-6.887, 5.308, 19.264], [-8.544, 6.287, 20.886], [-8.535, 8.193, 22.529], [-8.527, 8.192, 19.165], [-3.573, 3.426, 20.878], [-3.583, 5.323, 22.528], [-3.59, 5.333, 19.16], [-5.226, 6.29, 20.876], [-5.237, 8.185, 22.532], [-5.231, 8.187, 19.136], [-6.879, 9.132, 20.87], [-6.864, 11.036, 22.543], [-6.9, 11.059, 19.244], [-0.004, -0.019, 17.021], [-1.035, 2.197, 17.016], [-2.423, 0.201, 16.996], [-3.822, -1.746, 16.992], [-5.218, -3.724, 17.019], [-2.034, 4.4, 16.973], [-3.42, 2.42, 17.0], [-4.811, 0.442, 16.983], [-6.234, -1.527, 17.011], [-3.05, 6.587, 17.01], [-4.439, 4.637, 17.012], [-5.822, 2.643, 17.017], [-7.229, 0.648, 17.014], [-7.116, 2.054, 15.006], [-6.48, -4.328, 15.006], [-1.271, -0.587, 15.006], [-4.32, 6.016, 15.006], [-5.718, 4.035, 15.006], [-0.889, 3.595, 15.006], [-2.287, 1.614, 15.006], [-3.685, -0.367, 15.006], [-5.083, -2.348, 15.006], [-1.906, 5.796, 15.006], [-3.304, 3.815, 15.006], [-4.701, 1.834, 15.006], [-6.099, -0.147, 15.006], [-5.972, 1.247, 12.996], [-6.988, 3.448, 12.996], [-1.779, 7.189, 12.996], [-3.177, 5.209, 12.996], [-4.574, 3.228, 12.996], [-6.353, -2.934, 12.996], [-1.144, 0.807, 12.996], [-2.541, -1.174, 12.996], [-3.939, -3.154, 12.996], [-7.37, -0.734, 12.996], [-2.16, 3.008, 12.996], [-3.558, 1.027, 12.996], [-4.956, -0.954, 12.996], [-4.828, 0.44, 10.986], [-5.845, 2.641, 10.986], [-7.243, 0.66, 10.986], [-2.033, 4.402, 10.986], [-3.431, 2.421, 10.986], [-5.21, -3.741, 10.986], [0.0, 0.0, 10.986], [-3.05, 6.602, 10.986], [-4.447, 4.622, 10.986], [-6.226, -1.541, 10.986], [-1.016, 2.201, 10.986], [-2.414, 0.22, 10.986], [-3.812, -1.761, 10.986], [-3.685, -0.367, 8.987], [-4.701, 1.834, 8.987], [-6.099, -0.147, 8.987], [-0.889, 3.595, 8.987], [-2.287, 1.614, 8.987], [-5.718, 4.035, 8.987], [-7.116, 2.054, 8.987], [-1.906, 5.796, 8.987], [-3.304, 3.815, 8.987], [-5.083, -2.348, 8.987], [-6.48, -4.328, 8.987], [-1.271, -0.587, 8.987], [-4.32, 6.016, 8.987], [-2.541, -1.174, 7.0], [-3.558, 1.027, 7.0], [-4.956, -0.954, 7.0], [-6.353, -2.934, 7.0], [-1.144, 0.807, 7.0], [-4.574, 3.228, 7.0], [-5.972, 1.247, 7.0], [-7.37, -0.734, 7.0], [-2.16, 3.008, 7.0], [-3.939, -3.154, 7.0], [-6.988, 3.448, 7.0], [-1.779, 7.189, 7.0], [-3.177, 5.209, 7.0]]}, "structure_after_dft": {"cell_A": [[-1.652, 8.583, 0.0], [-6.607, -5.722, 0.0], [0.0, 0.0, 29.55]], "symbols": ["Mo", "Se", "Se", "Mo", "Se", "Se", "Mo", "Se", "Se", "Mo", "Se", "Se", "Mo", "Se", "Se", "Mo", "Se", "Se", "Mo", "Se", "Se", "Ni", "Ni", "Ni", "Ni", "Ni", "Ni", "Ni", "Ni", "Ni", "Ni", "Ni", "Ni", "Ni", "Ni", "Ni", "Ni", "Ni", "Ni", "Ni", "Ni", "Ni", "Ni", "Ni", "Ni", "Ni", "Ni", "Ni", "Ni", "Ni", "Ni", "Ni", "Ni", "Ni", "Ni", "Ni", "Ni", "Ni", "Ni", "Ni", "Ni", "Ni", "Ni", "Ni", "Ni", "Ni", "Ni", "Ni", "Ni", "Ni", "Ni", "Ni", "Ni", "Ni", "Ni", "Ni", "Ni", "Ni", "Ni", "Ni", "Ni", "Ni", "Ni", "Ni", "Ni", "Ni", "Ni", "Ni", "Ni", "Ni", "Ni", "Ni", "Ni", "Ni", "Ni", "Ni", "Ni", "Ni", "Ni"], "positions_A": [[-8.534, 0.543, 20.966], [-8.549, 2.447, 22.643], [-8.506, 2.486, 19.343], [-10.185, 3.422, 20.972], [-10.179, 5.329, 22.622], [-10.157, 5.318, 19.269], [-6.876, 3.415, 21.028], [-6.872, 5.349, 22.642], [-6.878, 5.291, 19.344], [-8.534, 6.29, 20.976], [-8.528, 8.197, 22.617], [-8.531, 8.193, 19.243], [-3.562, 3.423, 20.96], [-3.574, 5.318, 22.616], [-3.582, 5.319, 19.232], [-5.211, 6.277, 20.961], [-5.23, 8.183, 22.612], [-5.215, 8.184, 19.239], [-6.878, 9.131, 20.952], [-6.849, 11.031, 22.632], [-6.91, 11.063, 19.324], [-0.007, -0.021, 17.05], [-1.042, 2.196, 17.02], [-2.43, 0.201, 16.99], [-3.826, -1.742, 16.981], [-5.221, -3.719, 17.051], [-2.036, 4.402, 16.953], [-3.422, 2.418, 16.972], [-4.814, 0.442, 16.964], [-6.238, -1.524, 16.99], [-3.055, 6.589, 16.981], [-4.441, 4.641, 17.004], [-5.818, 2.643, 17.044], [-7.226, 0.648, 17.008], [-7.116, 2.054, 14.996], [-6.48, -4.328, 14.996], [-1.271, -0.587, 14.996], [-4.32, 6.016, 14.996], [-5.718, 4.035, 14.996], [-0.889, 3.595, 14.996], [-2.287, 1.614, 14.996], [-3.685, -0.367, 14.996], [-5.083, -2.348, 14.996], [-1.906, 5.796, 14.996], [-3.304, 3.815, 14.996], [-4.701, 1.834, 14.996], [-6.099, -0.147, 14.996], [-5.972, 1.247, 12.986], [-6.988, 3.448, 12.986], [-1.779, 7.189, 12.986], [-3.177, 5.209, 12.986], [-4.574, 3.228, 12.986], [-6.353, -2.934, 12.986], [-1.144, 0.807, 12.986], [-2.541, -1.174, 12.986], [-3.939, -3.154, 12.986], [-7.37, -0.734, 12.986], [-2.16, 3.008, 12.986], [-3.558, 1.027, 12.986], [-4.956, -0.954, 12.986], [-4.828, 0.44, 10.969], [-5.845, 2.641, 10.969], [-7.243, 0.66, 10.969], [-2.033, 4.402, 10.969], [-3.431, 2.421, 10.969], [-5.21, -3.741, 10.969], [0.0, 0.0, 10.969], [-3.05, 6.602, 10.969], [-4.447, 4.622, 10.969], [-6.226, -1.541, 10.969], [-1.016, 2.201, 10.969], [-2.414, 0.22, 10.969], [-3.812, -1.761, 10.969], [-3.685, -0.367, 8.957], [-4.701, 1.834, 8.957], [-6.099, -0.147, 8.957], [-0.889, 3.595, 8.957], [-2.287, 1.614, 8.957], [-5.718, 4.035, 8.957], [-7.116, 2.054, 8.957], [-1.906, 5.796, 8.957], [-3.304, 3.815, 8.957], [-5.083, -2.348, 8.957], [-6.48, -4.328, 8.957], [-1.271, -0.587, 8.957], [-4.32, 6.016, 8.957], [-2.541, -1.174, 6.963], [-3.558, 1.027, 6.963], [-4.956, -0.954, 6.963], [-6.353, -2.934, 6.963], [-1.144, 0.807, 6.963], [-4.574, 3.228, 6.963], [-5.972, 1.247, 6.963], [-7.37, -0.734, 6.963], [-2.16, 3.008, 6.963], [-3.939, -3.154, 6.963], [-6.988, 3.448, 6.963], [-1.779, 7.189, 6.963], [-3.177, 5.209, 6.963]]}}], "notes_on_the_results": {"notes": ["the sheet is chemically bound, by over 1 J/m², so mixed states may lie in its gap, and the barriers only say where the free sheet's edges would lie"]}, "run_times": ["starting structure from the learned potential PET-MAD, 2 runs (86 to 99 atoms): 50 to 63 s each on 16 vCPUs (AMD EPYC).", "r²SCAN+rVV10 relaxation in our DFT code, 2 runs (86 to 99 atoms): 1,485 to 1,672 s each on 60 vCPUs (AMD EPYC).", "r²SCAN+rVV10 single point in our DFT code, 2 runs (86 to 99 atoms): 2,177 to 3,282 s each on 60 vCPUs (AMD EPYC).", "r²SCAN+rVV10 single points on the whole and its two parts in our DFT code, 2 runs (86 to 99 atoms): 1,288 to 2,313 s each on 60 vCPUs (AMD EPYC)."]}